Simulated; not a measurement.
{"formula": "BiAlS3", "space_group": "P2_1/c", "property": "electric field gradients and quadrupole couplings", "method": {"name": "r²SCAN+rVV10", "program": "dft", "known_error": "In our tests on 74 crystals, 83 quadrupole couplings of various elements lay typically 10% from the measured ones, and within 25% four times in five, though small ones can be far off."}, "notes": ["The gradients are for atoms at rest. Vzz is the tensor's principal value of largest size. A coupling is the size of eQVzz/h, for the isotope's tabulated quadrupole moment Q (Stone, IAEA, INDC(NDS)-0833, 2021, and for Bi arXiv:2503.19488). A site's number counts its element's sites in the structure's order. The gradients are calculated with harder PAW data than usual, which can change the gradients at elements other than Bi by about a tenth.", "Spin–orbit coupling is left out, which can move the gradients at and beside Bi. In our tests it moved some heavy elements' by next to nothing, and Bi's in Bi₂Se₃ by over half.", "The remaining notes are on the crystal's structure and ground state.", "Without spin–orbit coupling, the gap in r²SCAN+rVV10 of a compound of Pb, Bi or Po can be far wider than the real one, as it is in PbTe and Bi₂Te₃.", "With spin–orbit coupling a gap in r²SCAN+rVV10 is usually too narrow, so it needn't be nearer the real one than the gap without."], "caution": "Some of these results are doubtful; see the notes after them.", "structure": {"cell": {"a": 8.259, "b": 6.113, "c": 10.241, "beta": 113.94}, "sites": [["Bi", "4e", 0.2001, 0.2395, 0.2179], ["Al", "4e", 0.4157, 0.736, 0.9403], ["S", "4e", 0.1366, 0.6571, 0.7703], ["S", "4e", 0.3059, 0.0842, 0.9775], ["S", "4e", 0.4667, 0.5604, 0.1517]], "relaxed_in": "r²SCAN+rVV10", "starting_structure": "a calculated one from the Alexandria database"}, "values": {"sites": {"Bi": {"Vzz_1e21_V_per_m2": -29.4, "asymmetry": 0.59, "Vzz_axis": "at 24° to its shortest bond (to S)", "isotope": "209Bi", "quadrupole_coupling_size_MHz": 300, "highest_NQR_line_MHz": 48.5}, "Al": {"Vzz_1e21_V_per_m2": -1.63, "asymmetry": 0.96, "isotope": "27Al", "quadrupole_coupling_size_MHz": 5.79, "highest_NQR_line_MHz": 1.54}, "S1": {"Vzz_1e21_V_per_m2": 9.05, "asymmetry": 0.95, "isotope": "33S", "quadrupole_coupling_size_MHz": 15.2, "highest_NQR_line_MHz": 8.67}, "S2": {"Vzz_1e21_V_per_m2": 6.08, "asymmetry": 0.57, "isotope": "33S", "quadrupole_coupling_size_MHz": 10.2, "highest_NQR_line_MHz": 5.37}, "S3": {"Vzz_1e21_V_per_m2": 3.53, "asymmetry": 0.52, "isotope": "33S", "quadrupole_coupling_size_MHz": 5.92, "highest_NQR_line_MHz": 3.09}}}, "ground_state": {"method": "r²SCAN+rVV10", "program": "dft", "energy_above_hull_meV_per_atom": 51, "magnetic_order": "none"}, "notes_on_the_results": {"notes": ["By Löwdin's projections, Bi's p orbital along the axis of Vzz holds 0.77 electrons, and the two across it 0.69 each on average. These counts move charge from anions to cations, so they compare only between sites with like neighbours, and to about 0.03 electron. In our tests an imbalance of under 0.2 electron followed the gradient poorly.", "Where the asymmetry is near 1, Vzz's sign and axis say little."]}, "run_times": {"this_property": ["r²SCAN+rVV10 single point with electric field gradients (20 atoms, 72 k-points, 800 eV cutoff): 25 s on 16 vCPUs (AMD EPYC).", "r²SCAN+rVV10 single point (20 atoms, 72 k-points): 15 s on 16 vCPUs (AMD EPYC).", "Together these used 11 vCPU-minutes."]}}